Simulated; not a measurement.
{"formula": "Sc2VFe3", "space_group": "P6_3/mmc", "property": "electric field gradients and quadrupole couplings", "method": {"name": "r²SCAN", "program": "dft", "known_error": "In our tests on 74 crystals, none a known magnet or with a U, 83 quadrupole couplings lay typically 10% from the measured ones, but small ones can be far off, and in four salts with nearly degenerate d orbitals Fe's Mössbauer splittings were mostly 1.6 to 3 times too large."}, "notes": ["The gradients are for atoms at rest. Vzz is the tensor's principal value of largest size. A coupling is the size of eQVzz/h, for the isotope's tabulated quadrupole moment Q (Stone, IAEA, INDC(NDS)-0833, 2021).", "The gradients are those of the magnetic state, whose order, uneven filling of the orbitals or slight distortion can give a site a gradient or an asymmetry that the structure's symmetry forbids. Where it makes a site's atoms differ, the largest is given. An NQR line leaves out the hyperfine field of that order, which would split it.", "The remaining notes are on the crystal's structure and ground state.", "r²SCAN puts the magnetic metals Cr, Fe and Co too low in energy beside many of their compounds, so one that has been made can seem unstable, most of all where that element is among its competing phases.", "r²SCAN can give a metal moments that are too large, or that the real one lacks, and can choose the wrong order."], "caution": "Some of these results are doubtful; see the notes after them.", "values": {"sites": {"Sc": {"Vzz_1e21_V_per_m2": -0.61, "asymmetry": 0.0, "isotope": "45Sc", "quadrupole_coupling_size_MHz": 3.24, "highest_NQR_line_MHz": 0.695}, "V": {"Vzz_1e21_V_per_m2": -5.6, "asymmetry": 0.0, "Vzz_axis": "along c", "isotope": "51V", "quadrupole_coupling_size_MHz": 7.04, "highest_NQR_line_MHz": 1.51}, "Fe": {"Vzz_1e21_V_per_m2": -4.94, "asymmetry": 0.37}}}, "structure": {"cell": {"a": 5.098, "c": 8.135}, "sites": [["Sc", "4f", "1/3", "2/3", 0.0646], ["V", "2a", 0, 0, 0], ["Fe", "6h", 0.8282, 0.6564, 0.25]], "relaxed_in": "r²SCAN", "starting_structure": "a calculated one from the Alexandria database"}, "ground_state": {"method": "r²SCAN", "program": "dft", "energy_above_hull_meV_per_atom": 5, "magnetic_order": "ferrimagnetic"}, "notes_on_the_results": {"notes": ["By Löwdin's projections, V's d orbitals hold 3.93 electrons, and dxy + dx²−y² − (dxz + dyz)/2 − dz² is −0.07, with z along the axis of Vzz. These counts move charge from anions to cations, so they compare only between sites with like neighbours, and to about 0.03 electron. A positive imbalance makes Vzz more positive, but uneven p orbitals, which aren't counted, often outweigh it.", "At Sc and Fe, a coarser mesh of k-points may change the gradient by up to a quarter, or by 0.04 × 10²¹ V/m² where it is small."]}, "run_times": {"this_property": ["r²SCAN single point with electric field gradients, 2 runs (12 atoms, spin-polarised): 25 s (600 k-points) and 31 s (1,352 k-points) on 16 vCPUs (AMD EPYC).", "r²SCAN single point (12 atoms, 600 k-points, spin-polarised): 24 s on 16 vCPUs (AMD EPYC).", "Together these used 21 vCPU-minutes."]}}